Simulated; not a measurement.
{"material": "amorphous Ge₈In₅Se₈₇", "nominal_atomic_percent": {"Ge": 8.0, "In": 5.0, "Se": 87.0}, "how_its_cells_were_made": "A learned potential (a NEP) cooled 6 melts of about 100 atoms (starting temperature 1200 K) at 0.7 K/ps, under 0.3 GPa, and another, PET-MAD, annealed them. VASP, in r²SCAN+rVV10 without spin, then relaxed each glass's atoms and volume at 0 K. The melts were cooled under a load, which was chosen to bring six trial glasses near their measured densities. So fast a quench leaves more disorder than a real glass has, and the composition may really crystallise or unmix.", "cell": "Number 4 of 6. One cell's values scatter about the glass's.", "atoms_in_the_cell": {"Ge": 8, "In": 6, "Se": 88}, "structure": {"method": "A learned potential's quench, last relaxed in r²SCAN+rVV10 by our DFT code.", "cubic_cell_side_angstrom": 14.596, "positions_angstrom": {"Ge": [[2.85, 0.08, 11.86], [5.64, 13.52, 2.6], [0.36, 2.18, 13.5], [13.76, 13.99, 8.19], [13.85, 2.69, 2.16], [2.3, 8.68, 9.93], [6.9, 2.35, 10.74], [5.39, 9.46, 11.21]], "In": [[10.9, 14.54, 5.74], [7.37, 6.65, 12.34], [12.42, 9.52, 3.1], [12.12, 11.32, 6.83], [8.73, 10.67, 4.0], [10.84, 7.56, 5.61]], "Se": [[5.1, 5.33, 12.76], [12.67, 2.73, 13.43], [0.48, 4.12, 7.37], [7.46, 0.06, 10.28], [4.88, 13.96, 6.1], [7.8, 0.14, 7.98], [1.77, 4.03, 12.99], [12.95, 3.0, 7.29], [5.43, 4.52, 0.29], [13.89, 8.34, 1.3], [9.34, 13.91, 12.81], [1.06, 11.16, 7.68], [9.78, 12.13, 5.96], [3.84, 7.47, 6.86], [4.1, 4.77, 3.6], [5.58, 14.3, 13.88], [1.02, 1.52, 1.08], [9.13, 7.76, 7.51], [6.5, 0.65, 1.21], [2.19, 7.99, 12.22], [7.39, 2.62, 13.09], [10.38, 9.38, 8.72], [1.27, 11.06, 0.89], [9.54, 1.69, 13.1], [4.09, 9.08, 13.15], [6.58, 11.38, 12.01], [6.8, 13.75, 4.7], [2.27, 8.85, 5.76], [12.8, 13.53, 13.46], [0.22, 12.1, 2.75], [4.63, 2.81, 10.1], [12.34, 12.41, 9.19], [5.29, 7.85, 2.67], [9.08, 3.25, 6.15], [14.47, 6.2, 11.05], [10.59, 1.43, 3.68], [12.76, 4.23, 0.68], [3.92, 1.4, 13.51], [13.17, 5.83, 3.5], [9.39, 4.91, 1.14], [13.29, 6.41, 9.04], [7.6, 6.54, 1.28], [6.11, 11.46, 1.53], [6.21, 8.0, 4.85], [13.03, 9.13, 5.71], [7.97, 3.71, 2.63], [3.0, 12.54, 0.11], [7.67, 8.28, 14.37], [6.66, 7.8, 10.17], [11.4, 5.09, 9.43], [10.94, 9.12, 13.58], [3.28, 13.64, 3.01], [0.52, 0.51, 11.84], [10.0, 8.46, 3.26], [1.74, 8.02, 3.64], [12.19, 10.11, 11.82], [7.87, 4.82, 4.67], [3.49, 12.43, 5.03], [8.8, 10.83, 11.56], [3.35, 4.94, 1.39], [3.37, 9.18, 2.4], [10.69, 6.63, 11.14], [3.96, 10.3, 9.51], [6.55, 10.24, 5.3], [12.57, 0.76, 2.57], [8.14, 4.11, 9.67], [10.0, 1.06, 7.97], [12.27, 7.41, 14.46], [1.21, 4.21, 10.74], [4.22, 2.5, 4.16], [9.48, 5.12, 12.48], [13.43, 13.7, 5.85], [0.19, 4.13, 3.81], [9.01, 11.21, 9.22], [1.91, 2.3, 7.07], [3.12, 12.34, 12.33], [11.61, 5.13, 5.17], [1.46, 13.31, 8.56], [7.22, 3.88, 7.51], [13.22, 1.54, 9.1], [8.43, 11.76, 1.67], [2.64, 6.65, 8.7], [10.72, 13.21, 14.56], [2.08, 1.75, 4.79], [3.78, 0.67, 9.71], [12.47, 12.04, 2.56], [13.65, 11.38, 13.16], [0.25, 9.81, 9.42]]}}, "density": {"method": "The volume that VASP's r²SCAN+rVV10 gave after the learned potential's quench.", "known_error": "It was about 4% under the measured density in 32 chalcogenide glasses and films.", "g_per_cm3": 4.39}, "thermal_conductivity": {"method": "Calculated by the harmonic theory of Allen and Feldman, in r²SCAN+rVV10 without spin, by our plane-wave PAW DFT code. That relaxed the cell's atoms again at its volume, to 0.003 eV/Å, and found its force constants by perturbation theory, at 300 eV and Γ. They were interpolated to 4×4×4 wavevectors. The long-ranged forces of the Born charges are left out in this cell, where the filled and empty levels at that k-point, which may be a defect's, lie within 0.5 eV, and the levels there are smeared by 0.05 eV. A mode's diffusivity sums its couplings to the others by the heat flux, and we gave that sum's delta function a Gaussian's standard deviation of 0.34 meV, which is four spacings of the lower half of the modes. The modes have Bose–Einstein statistics, and the structure is frozen at every temperature. Anharmonicity, the long free paths of sound waves, any electrons' heat and a film's interfaces are left out.", "known_error": "It usually reads low, and it failed its check on changes. For about 35 chalcogenide glasses and films at room temperature, it gave a median of about 0.75 of the measured value, and 0.6 to 1.15 for eight in ten. Most bulk selenides read about 0.7, as did Ge₂Sb₂Te₅, the best-measured film, while one laboratory's films and two Te-rich glasses mostly read high. It followed the changes among bulk Ge–Ga–Se glasses, but among like tellurides it did worse than assuming none. Other temperatures are unchecked, and many such glasses soften or crystallise below 600 K.", "at_300_k_w_per_m_k": 0.137, "along_x_y_and_z_at_300_k_w_per_m_k": [0.145, 0.123, 0.144], "by_temperature_w_per_m_k": {"100 K": 0.128, "150 K": 0.133, "200 K": 0.136, "250 K": 0.137, "300 K": 0.137, "400 K": 0.138, "500 K": 0.138, "600 K": 0.138}}, "run_times": ["r²SCAN+rVV10 relaxation, perturbation theory and Allen–Feldman sums in our DFT code (102 atoms): 1,133 s on 16 vCPUs (AMD EPYC)."]}